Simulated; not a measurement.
{"formula": "SrB2Se4", "space_group": "Cc", "property": "dielectric response", "method": {"name": "r²SCAN perturbation theory, at 0 K", "program": "dft", "known_error": "In our tests against measurements, in r²SCAN, electronic permittivities of main-group and closed-shell compounds were typically 4% too high (65 crystals), and static ones under 20 were 4% off (85, mostly measured at room temperature)."}, "notes": ["The indices and the reflectance, at normal incidence, hold well below the gap and above the vibrations, and the polarisability is by Clausius and Mossotti's relation. A single permittivity is a mean over directions, and the single index and the reflectance follow from the mean electronic permittivity. The principal indices are listed lowest first, and the birefringence is their spread.", "Tensors have x along a and y in the plane of a and b, and a Born tensor is that of the atom at its site's listed position, with a row for each direction of the field. An element's sites are numbered in the structure's order.", "The listed frequencies are harmonic, at Γ and transverse, with each degenerate set given once. Stability away from Γ wasn't calculated.", "The static permittivity is for a cell that keeps its shape, so it leaves out any part from a piezoelectric strain.", "The remaining notes are on the crystal's structure and ground state.", "The gap in r²SCAN is typically 20 to 30% too narrow, by our tests."], "caution": "Some of these results are doubtful; see the notes after them.", "structure": {"cell": {"a": 6.882, "b": 16.039, "c": 6.402, "beta": 110.77}, "sites": [["Sr", "4a", 0, 0.1579, 0], ["B", "4a", 0.0813, 0.4809, 0.8848], ["B", "4a", 0.3051, 0.1376, 0.5591], ["Se", "4a", 0.0969, 0.2232, 0.4978], ["Se", "4a", 0.2732, 0.4929, 0.7064], ["Se", "4a", 0.3168, 0.0556, 0.7849], ["Se", "4a", 0.4714, 0.1403, 0.3676]], "relaxed_in": "r²SCAN", "starting_structure": "a calculated one from the Open Quantum Materials Database"}, "values": {"static_permittivity": 11.1, "electronic_permittivity": 5.29, "ionic_permittivity": 5.85, "refractive_index": 2.3, "principal_refractive_indices": [2.208, 2.312, 2.376], "birefringence": 0.168, "reflectance_below_the_gap": 0.155, "electronic_polarisability_Å3_per_formula_unit": 23.2, "static_permittivity_tensor": [[11.3, 0, -1.4], [0, 12.1, 0], [-1.4, 0, 10.1]], "electronic_permittivity_tensor": [[5.12, 0, -0.36], [0, 5.35, 0], [-0.36, 0, 5.4]], "born_charges_e": [{"site": "Sr", "mean": 2.67, "tensor": [[2.59, 0.14, -0.01], [-0.3, 2.77, -0.05], [-0.08, 0.28, 2.64]]}, {"site": "B1", "mean": 1.36, "tensor": [[0.99, 0.3, -0.04], [0, 1.6, -0.02], [0.01, -0.37, 1.48]]}, {"site": "B2", "mean": 1.31, "tensor": [[1.34, -0.52, -0.49], [-0.67, 1.43, -0.9], [-0.7, -1.03, 1.16]]}, {"site": "Se1", "mean": -1.63, "tensor": [[-1.61, 0.32, 0.01], [0.48, -1.83, 0.22], [0.16, 0.24, -1.47]]}, {"site": "Se2", "mean": -1.23, "tensor": [[-1.09, 0.07, 0.26], [-0.03, -1.05, -0.11], [0.18, -0.17, -1.56]]}, {"site": "Se3", "mean": -1.21, "tensor": [[-1.02, 0.19, 0.11], [0.19, -1.45, 0.48], [0.15, 0.6, -1.16]]}, {"site": "Se4", "mean": -1.25, "tensor": [[-1.2, 0.31, 0.18], [0.43, -1.46, -0.15], [0.28, -0.08, -1.09]]}], "infrared_active_frequencies_cm-1": [50, 51, 56, 60, 65, 72, 79, 83, 88, 93, 99, 105, 114, 117, 119, 145, 146, 155, 159, 161, 179, 181, 221, 235, 251, 272, 275, 356, 358, 537, 549, 578, 579, 658, 686, 772, 780, 799, 801], "permittivity_that_each_adds": [0.85, 0.4, 0.08, 0.92, 0.75, 0.3, 0.08, 0.1, 0.51, 0.6, 0.13, 0.34, 0.22, 0.1, 0.03, 0.01, 0.01, 0.02, 0.01, 0.0, 0.0, 0.03, 0.0, 0.0, 0.0, 0.0, 0.0, 0.0, 0.0, 0.09, 0.02, 0.01, 0.06, 0.0, 0.03, 0.04, 0.04, 0.04, 0.01], "other_optical_frequencies_cm-1": [], "highest_polar_longitudinal_frequency_cm-1": 809}, "ground_state": {"method": "r²SCAN", "program": "dft", "energy_above_hull_meV_per_atom": 35, "magnetic_order": "none"}, "notes_on_the_results": {"notes": ["The k-mesh may be coarse for the vibrations. It wasn't refined further, since a small error in their forces would change the static permittivity by under 4%.", "Of the 5.85 that the ions add to the mean permittivity, 0.92 comes from the vibration at 60 cm⁻¹ (kinetic energy 68% Se and 30% Sr), 0.85 from that at 50 cm⁻¹ (50% Se and 49% Sr) and 0.75 from that at 65 cm⁻¹ (55% Se and 42% Sr). The polar vibrations' mean frequency, weighted by what each adds and taken over inverse squares, is 68 cm⁻¹.", "The lowest optical vibration's kinetic energy is 50% Se and 49% Sr, and the highest one's 93% B.", "The remaining notes are on the crystal's structure and ground state.", "Another structure of this formula, one from our own calculations in space group Cccm, lies 26 meV per atom below the crystal."]}, "run_times": {"this_property": ["r²SCAN DFPT Γ-point phonons, permittivity and Born charges with their ground state (14 atoms, 48 k-points, further k-points of its own for the field's response): 2.2 min on 16 vCPUs (Intel Xeon)."]}}